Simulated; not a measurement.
{"formula": "Rb4LiCe3S8", "space_group": "R-3m", "property": "magnetic ground state among collinear orders", "method": {"name": "r²SCAN+rVV10", "program": "dft", "known_error": "On compounds of Ce, Yb and the actinides in our tests, it told rightly whether a magnet has a net moment or is an antiferromagnet in 29 of 41, and gave moments to 30 of 43 that have no magnetic order. Its competing phases and elements may have used any of our builds. Put on one zero, their energies agreed within 0.13 meV per atom in nine of ten, but about one magnetic run in fifty ended in another state."}, "notes": ["The moments are spins alone, and a site's is that within a sphere whose radius is about 0.4 of its atom's shortest bond.", "The polarisation is averaged over about 0.1 eV.", "r²SCAN leaves the 4f electron of trivalent Ce at the Fermi level, which can make an insulator a metal. A partly filled 4f shell has several states in r²SCAN, and a calculation can end in one that is up to 0.1 eV per atom above the lowest.", "r²SCAN+rVV10 can give a metal moments that are too large, or that the real one lacks, and can choose the wrong order.", "The moment on Ce is the spin alone, without the orbital moment, which opposes the spin and is usually larger."], "caution": "Some of these results are doubtful; see the notes after them.", "values": {"magnetic_order": "ferromagnetic", "kind_of_order_is_decided_in_this_method": false, "net_moment_μB_per_formula_unit": 1.0, "magnetisation_T": 0.026, "site_moments_μB": {"Ce": 0.39}, "spin_polarisation_at_fermi_level_percent": 100, "whole_band_gap_of_the_insulating_spin_eV": 1.78, "list_of_orders": [{"order": "spins opposed in none of the Ce–Ce pairs at 4.13 Å and all at 7.92 Å", "energy_meV_per_magnetic_atom": -27}, {"order": "spins opposed in 2/3 of the Ce–Ce pairs at 4.13 Å and 2/3 at 7.92 Å", "energy_meV_per_magnetic_atom": -24}, {"order": "spins opposed in 2/3 of the Ce–Ce pairs at 4.13 Å and 1/3 at 7.92 Å", "energy_meV_per_magnetic_atom": -24}, {"order": "parallel spins", "energy_meV_per_magnetic_atom": 0}]}, "structure": {"cell": {"a": 8.26, "c": 22.65}, "sites": [["Rb", "3a", 0, 0, 0], ["Rb", "9e", 0.5, 0, 0], ["Li", "3b", 0, 0, 0.5], ["Ce", "9d", 0.5, 0, 0.5], ["S", "6c", 0, 0, 0.233], ["S", "18h", 0.1615, 0.8385, 0.1029]], "relaxed_in": "r²SCAN+rVV10", "starting_structure": "a calculated one from the Alexandria database"}, "ground_state": {"method": "r²SCAN+rVV10", "program": "dft", "energy_above_hull_meV_per_atom": 29}, "notes_on_the_results": {"notes": ["By their coarse meshes of k-points, the list's energies can be several meV off.", "The magnetic order is undecided, since the lowest states are too close to rank with confidence. One of them has opposed spins and no net moment, and the values are for another.", "This is the lowest state found from five collinear starts. The list's distances and energies, per Ce, are from rougher runs with fewer k-points, on the structure relaxed from parallel spins. With the full k-points, and relaxed only where that promised a gain, the best other state lies within 0.1 meV per Ce of it. The list leaves out the state without moments, which lies at +61.", "The rougher runs and the final ones disagree by far more than their k-points explain, so they probably reached different fillings of the orbitals. So the differences from parallel spins in the list aren't couplings of the spins, and the order is in doubt.", "The ground state's Fermi level lies less than 0.1 eV above a gap of about 1.0 eV, with 1 electron between them for every 16 atoms, and less than 0.1 eV below a gap of about 0.4 eV, with 2 holes between them for every 16 atoms. It is a half-metal, with its gap in the minority spin."]}}